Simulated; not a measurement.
{"formula": "Na2CuF4", "space_group": "P2_1/c", "property": "a calculation that gave no result", "of": {"calculation": "magnetocrystalline anisotropy", "settings": {"functional": "r2SCAN", "self-consistent": false}}, "method": {"name": "magnetocrystalline anisotropy, for the crystal as relaxed in r²SCAN+U (U = 3 eV on Cu)", "program": "dft"}, "notes": ["The remaining notes are on the crystal's structure and ground state.", "In our tests on five chlorides and bromides, the gap in r²SCAN with a U was up to 1.5 eV too narrow. We have tested no fluoride, whose gap may be several eV too narrow.", "r²SCAN+U can choose the wrong magnetic order, or give one to a crystal that really has none."], "caution": "The crystal's structure or ground state is in some doubt; see the notes after the results.", "structure": {"cell": {"a": 3.251, "b": 9.226, "c": 5.587, "beta": 92.1}, "sites": [["Na", "4e", 0.4874, 0.1823, 0.5812], ["Cu", "2a", 0, 0, 0], ["F", "4e", 0.0082, 0.6916, 0.6262], ["F", "4e", 0.4325, 0.0498, 0.2345]], "relaxed_in": "r²SCAN+U (U = 3 eV on Cu)", "starting_structure": "a measured one from the Crystallography Open Database"}, "ground_state": {"method": "r²SCAN+U", "program": "dft", "energy_above_hull_meV_per_atom": 0, "magnetic_order": "ferromagnetic", "kind_of_order_is_decided_in_this_method": false}, "notes_on_the_results": {"notes": ["The anisotropy is not settled, since second variation couldn't be solved, and self-consistent runs alone aren't made for an order of so low a symmetry. The finest k-mesh has 56 points, with a smearing of 0.05 eV.", "The remaining notes are on the crystal's structure and ground state.", "Learned potentials relaxed some other structures of this formula and put them higher, and DFT didn't calculate them, so one may still be lower.", "The magnetic order is undecided, since the lowest states are too close to rank with confidence.", "The gap depends on the order: in r²SCAN+U and on the same k-points, another state, with opposed spins and no net moment, has a gap that is 0.12 eV wider."]}, "run_times": {"this_calculation": ["r²SCAN single point with force-theorem magnetic anisotropy, stopped by an error (14 atoms, 56 k-points, spin-polarised): 21 s on 16 vCPUs (AMD EPYC).", "r²SCAN single point (14 atoms, 56 k-points, spin-polarised): 26 s on 4 vCPUs (AMD EPYC).", "pymatgen, Ewald sums of magnetic dipoles: 1 s on 4 vCPUs (AMD EPYC).", "Together these used 7.4 vCPU-minutes."]}}